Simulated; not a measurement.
{"formula": "SiC", "space_group": "P6_3mc", "property": "a dopant's or impurity's charge states, levels and formation energy", "of": {"defect": "interstitial H"}, "series": ["Guests between the atoms in SiC (P6_3mc)", "H between the atoms in different crystals"], "results": {"r²SCAN": {"method": {"name": "r²SCAN supercell at one k-point, searched from several starting structures in PBEsol, corrected for its size, and set against HSE06's band edges, with the energies of the states that are stable or nearly so from a larger supercell of 184 atoms", "program": "VASP 6.6.1 for the supercells and the alignment of the band edges, and our DFT code for the host's permittivities, gap in HSE06 and competing phases, with our own scripts for the search, the relaxations and the size correction", "known_error": "As it's run here, 10 levels of interstitial hydrogen were 0.07 eV from measured ones on average, or 25% of their mean depth, and mostly too deep. The tests of the method as it's run here weren't blind: the calculation, and our rules for which values count, were refined after results on those cases had been seen, though nothing was fitted to them. With earlier builds and no larger supercell, a blind test passed our mark on hydrogen in eight semiconductors, whose depths were 0.07 eV from measured ones on average (17% of the mean depth). In wide gaps hydrogen came out deep where a shallow state is also seen. Formation energies were checked only for 8 interstitial 3d metals in Si, and were 0.43 eV (16%) from measured ones on average, and mostly too low.", "formation_energies": "They are VASP's, all lowered by 0.02 eV, which is our DFT code's difference from it on single points at a charge of +1, each with its own elements. That is because VASP's PAW files here are lighter."}, "values": {"host_band_gap_in_HSE06_eV": 3.14, "stable_charges": [1, -1], "transition_levels": [{"charges": "+1/-1", "above_valence_band_eV": 1.82, "below_conduction_band_eV": 1.32}], "formation_energy_with_fermi_level_at_valence_band_top_eV": {"+1": 1.34, "0": 3.74, "-1": 4.97}, "formation_energy_with_fermi_level_in_mid_gap_eV": 2.91, "growth_for_these_energies": {"favours_the_defect": "most", "chemical_potentials_from_elements_at_0_K_eV": {"H": -0.71}, "in_equilibrium_with": ["H₂ gas at 1000 K and 1 bar"]}}, "bader_charges": {"method": "Bader's partition of r²SCAN's density in our DFT code, on VASP's structures and spins, in units of e. They are usually much smaller than formal charges.", "by_the_cell's_charge": {"+1": {"guest": 0.16, "nearest_neighbours": [{"element": "C", "count": 1, "mean_charge": -2.42, "in_the_perfect_crystal": -2.89}]}, "−1": {"guest": -0.74, "nearest_neighbours": [{"element": "Si", "count": 4, "mean_charge": 2.89, "in_the_perfect_crystal": 2.89}]}}}, "second_code": {"method": "Our DFT code repeated the stable states in r²SCAN as single points on VASP's structures and spins, with its own PAW files and its own energies of the elements. It then searched each for a lower electronic state, with the spin free and the atoms held. The structures, the band edges, any change in a larger supercell and any hydrogen-like estimate are taken from the first calculation, so those aren't checked.", "levels_above_valence_band": {"(+1/−1)": {"VASP_eV": 1.82, "dft_eV": 1.82, "difference_as_percent_of_the_gap": 0.2}}, "formation_energy_from_the_elements_in_mid_gap": {"VASP_eV": 2.21, "dft_eV": 2.2, "difference_as_percent": -0.7}, "search_by_charge": {"+1": "It found no state more than 0.05 eV lower.", "−1": "It found no state more than 0.05 eV lower."}}}, "HSE06": {"method": {"name": "HSE06 supercell at one k-point, with the atoms relaxed from where r²SCAN left them after a search in PBEsol, and corrected for its size, with r²SCAN's changes of energy in a larger supercell of 184 atoms", "program": "Our DFT code, after the semilocal runs in VASP 6.6.1, with our own scripts for the search, the relaxations and the size correction", "known_error": "As it's run here, 10 levels of interstitial hydrogen were 0.06 eV from measured ones on average, or 23% of their mean depth. The tests of the method as it's run here weren't blind: the calculation, and our rules for which values count, were refined after results on those cases had been seen, though nothing was fitted to them. With an earlier build of VASP, no larger supercell and the atoms held, a blind test passed our mark on hydrogen in eight semiconductors, whose depths were 0.09 eV from measured ones on average (20% of the mean depth). In wide gaps hydrogen came out deep where a shallow state is also seen."}, "values": {"host_band_gap_eV": 3.14, "stable_charges": [1, -1], "transition_levels": [{"charges": "+1/-1", "above_valence_band_eV": 1.77, "below_conduction_band_eV": 1.37}]}}, "DD-RSH-CAM": {"method": {"name": "DD-RSH-CAM supercell at one k-point, with the atoms relaxed from where r²SCAN left them after a search in PBEsol, and corrected for its size, with r²SCAN's changes of energy in a larger supercell of 184 atoms", "program": "Our DFT code, after the semilocal runs in VASP 6.6.1, with our own scripts for the search, the relaxations and the size correction", "known_error": "As it's run here, 10 levels of interstitial hydrogen were 0.18 eV from measured ones on average, or 67% of their mean depth, and mostly too deep. We count that as a miss. The tests of the method as it's run here weren't blind: the calculation, and our rules for which values count, were refined after results on those cases had been seen, though nothing was fitted to them. With an earlier build of VASP, no larger supercell and the atoms held, a blind test passed our mark on hydrogen in eight semiconductors, whose depths were 0.13 eV from measured ones on average (29% of the mean depth). In wide gaps hydrogen came out deep where a shallow state is also seen."}, "values": {"host_band_gap_eV": 3.34, "stable_charges": [1, -1], "transition_levels": [{"charges": "+1/-1", "above_valence_band_eV": 1.89, "below_conduction_band_eV": 1.44}]}}}, "agreement": "The functionals r²SCAN, HSE06 and DD-RSH-CAM agree that this defect can turn positive (a donor level) or negative (an acceptor level), and that it is stable at a charge of +1 and −1. A level counts here however deep it is, and needn't dope the crystal. The one level that can be compared is (+1/−1): r²SCAN, HSE06 and DD-RSH-CAM put it 58%, 56% and 57% of the way up their gaps, and differ by 2% of the gap. These results aren't independent: the hybrids start from r²SCAN's structures and spins, or from each other's, and try no other charge, and r²SCAN takes HSE06's band edges.", "formation_energy_from_the_elements_in_mid_gap": {"about": "The guest comes from its element at 0 K, and any atom that it replaces returns to its own, so no compound limits their chemical potentials. The Fermi level is in the middle of HSE06's gap, and each method has its own lowest charge there. The elements have r²SCAN's structures and magnetic orders in each method, but for weak moments and moves worth under 0.05 eV, and any change that r²SCAN found in a larger supercell is added in each. Unless it's noted otherwise, the r²SCAN and rev-vdW-DF2 values are VASP's, shifted by our DFT code's difference from it on single points in r²SCAN. The HSE06 value comes from the same code and supercells as its levels, with no dispersion forces. The rev-vdW-DF2 value comes from single points in VASP on r²SCAN's structures and spins, at each charge within 0.5 eV of the lowest in r²SCAN. HSE06's and rev-vdW-DF2's formation energies haven't been checked against measurements.", "r²SCAN": {"program": "VASP, shifted towards our DFT code", "charge": 1, "energy_eV": 2.2}, "HSE06": {"program": "our DFT code", "charge": 1, "energy_eV": 2.22, "by_charge_with_fermi_level_at_valence_band_top_eV": {"+1": 0.65, "−1": 4.19}}, "rev-vdW-DF2": {"program": "VASP, shifted towards our DFT code", "charge": 1, "energy_eV": 2.22}, "agreement": {"on_the_sign": "they agree", "spread_eV": 0.02, "spread_as_percent_of_the_mean_size": 1}}, "explaining_quantities": {"about": "These are for the first supercell, and the charges that came out stable, except those whose energy is only an estimate. Each functional relaxes from the last one's structure, and stops once it's predicted to gain under 8 meV more (16 in r²SCAN, after its first step), so distances may be a few hundredths of an Å off its own minimum, or still the last one's. One k-point can split bonds that should be equal, by as much as 6% for a soft centre in a narrow gap, and so a splitting of that size doesn't show a real distortion. A guest's move off its site may be false too. Orbitals are Kohn–Sham ones at the supercell's one k-point, which misses the band edges, and count from that functional's own valence-band top with no correction for the cell's charge, so they aren't transition levels. The nearest atoms needn't all be bonded.", "host_band_edges_on_r²SCAN's_structure_with_the_mean_potentials_aligned": {"r²SCAN": {"valence_band_top_eV": 0.0, "conduction_band_bottom_eV": 2.61}, "HSE06": {"valence_band_top_eV": -0.48, "conduction_band_bottom_eV": 2.66}}, "host_static_permittivity_in_r²SCAN_principal_values": [9.8, 9.8, 10.4], "r²SCAN": {"moments_and_shares": "within VASP's atomic spheres", "by_charge": {"+1": {"nearest_atoms_Å": {"C": [1.12], "Si": [1.91, 1.98, 2.02]}, "largest_move_of_a_host_atom_Å": 0.13, "the_cell's_moment_μB": 0, "highest_filled_orbital": {"eV": -0.21, "percent_on_the_guest": 0}, "lowest_empty_orbital": {"eV": 2.93, "percent_on_the_guest": 1}}, "-1": {"no_atom_moved_in_this_functional": true, "nearest_atoms_Å": {"Si": [1.79, 1.81, 1.82, 1.83], "C": [2.22, 2.22, 2.23, 2.24, 2.24, 2.24]}, "largest_move_of_a_host_atom_Å": 0.08, "the_cell's_moment_μB": 0, "highest_filled_orbital": {"eV": 0.44, "percent_on_the_guest": 30}, "lowest_empty_orbital": {"eV": 3.11, "percent_on_the_guest": 0}}}}, "HSE06": {"moments_and_shares": "Hirshfeld's and Voronoi's, in our DFT code", "by_charge": {"+1": {"no_atom_moved_in_this_functional": true, "nearest_atoms_Å": {"C": [1.12], "Si": [1.91, 1.98, 2.02]}, "largest_move_of_a_host_atom_Å": 0.13, "the_cell's_moment_μB": 0, "highest_filled_orbital": {"eV": -0.22, "percent_on_the_guest": 0}, "lowest_empty_orbital": {"eV": 3.47, "percent_on_the_guest": 1}}, "-1": {"no_atom_moved_in_this_functional": true, "nearest_atoms_Å": {"Si": [1.79, 1.81, 1.82, 1.83], "C": [2.22, 2.22, 2.23, 2.24, 2.24, 2.24]}, "largest_move_of_a_host_atom_Å": 0.08, "the_cell's_moment_μB": 0, "highest_filled_orbital": {"eV": 0.47, "percent_on_the_guest": 27}, "lowest_empty_orbital": {"eV": 3.65, "percent_on_the_guest": 0}}}}, "DD-RSH-CAM": {"moments_and_shares": "Hirshfeld's and Voronoi's, in our DFT code", "by_charge": {"+1": {"no_atom_moved_in_this_functional": true, "nearest_atoms_Å": {"C": [1.12], "Si": [1.91, 1.98, 2.02]}, "largest_move_of_a_host_atom_Å": 0.13, "the_cell's_moment_μB": 0, "highest_filled_orbital": {"eV": -0.22, "percent_on_the_guest": 0}, "lowest_empty_orbital": {"eV": 3.69, "percent_on_the_guest": 1}}, "-1": {"no_atom_moved_in_this_functional": true, "nearest_atoms_Å": {"Si": [1.79, 1.81, 1.82, 1.83], "C": [2.22, 2.22, 2.23, 2.24, 2.24, 2.24]}, "largest_move_of_a_host_atom_Å": 0.08, "the_cell's_moment_μB": 0, "highest_filled_orbital": {"eV": 0.44, "percent_on_the_guest": 27}, "lowest_empty_orbital": {"eV": 3.86, "percent_on_the_guest": 0}}}}}, "structure": {"host": {"relaxed_in": "r²SCAN", "relaxed_by": "our DFT code", "cell": {"a": 3.078, "c": 10.077}, "sites": [["Si", "2a", 0, 0, 0], ["Si", "2b", "1/3", "2/3", 0.2501], ["C", "2a", 0, 0, 0.1874], ["C", "2b", "1/3", "2/3", 0.4381]], "starting_structure": "a calculated one from the Alexandria database"}, "defect_in_r²SCAN": {"supercell_vectors_Å": [[0.0, 0.0, 10.077], [9.233, 5.331, 0.0], [0.0, 10.662, 0.0]], "the_16_nearest_atoms_from_the_guest_by_charge_Å": {"+1": [["C", 0.03, 1.02, 0.45], ["Si", 0.03, 1.12, -1.54], ["Si", -1.6, 0.16, 1.15], ["Si", 1.66, 0.16, 1.14], ["C", 0.03, -0.69, -2.05], ["C", -1.51, -1.59, 0.47], ["C", 1.57, -1.59, 0.47], ["Si", -1.52, -1.59, -1.43], ["Si", 1.58, -1.59, -1.43], ["Si", 0.03, -2.49, 1.1], ["Si", 0.03, 2.87, 1.09], ["C", -1.52, 1.97, -2.06], ["C", 1.59, 1.97, -2.07], ["C", -3.06, 1.07, 0.46], ["C", 3.13, 1.07, 0.46], ["C", -1.52, 0.18, 3.01]], "-1": [["Si", 0.0, 0.0, 1.79], ["Si", -1.48, -0.85, -0.62], ["Si", 1.48, -0.85, -0.62], ["Si", 0.0, 1.72, -0.62], ["C", 1.58, -0.91, 1.27], ["C", -1.58, -0.91, 1.28], ["C", 0.0, 1.83, 1.27], ["C", 0.0, -1.82, -1.3], ["C", -1.58, 0.91, -1.3], ["C", 1.57, 0.91, -1.3], ["Si", -1.55, -2.67, 1.88], ["Si", -3.08, 0.0, 1.88], ["Si", 1.55, -2.67, 1.88], ["Si", 3.09, 0.0, 1.88], ["Si", 1.54, 2.68, 1.88], ["Si", -1.54, 2.68, 1.88]]}}}, "notes": {"on all the methods": ["Charges from +1 to −1 were calculated, in a supercell of 96 atoms whose images lie 10.1 Å apart. There, at one mean-value k-point, away from Γ, VASP relaxed 37 defect structures with PBEsol, and then, with r²SCAN, the best at each charge that the defect held. A relaxation stops, often at its first step in the second functional, once it is predicted to gain under 4 meV more in the first or 8 meV in the second (16 after its first step), and that gain is counted. One that runs out of steps may have up to 50 meV left. The size correction (after Kumagai and Oba) uses a static permittivity of 9.8 to 10.4 by axis. Of the structures in PBEsol, 16 began from random places, at charges of +1 and −1. Where PBEsol left other forms near the best there, the lowest few were relaxed in r²SCAN too. Last, three in PBEsol began from the best structure of a nearby charge. That stage found no clearly lower state that is counted. Since the first supercell's size can decide between close structures, two more of them, at a charge of +1, were relaxed in r²SCAN in a larger one too. No clearly lower state came of that.", "At a charge of +1, it has 1 C at 1.12 Å. At a charge of −1, it has 4 Si at 1.79 to 1.83 Å.", "Only its likeliest places and some random ones were calculated, so a lower one may have been missed.", "Only the nearest neighbours are listed, so longer bonds may be left out.", "Every value leaves out spin–orbit coupling, which in r²SCAN hardly changes the host's gap.", "The host was relaxed with its symmetry kept. On a coarser k-mesh that both codes took, VASP's gap with the supercell's PAW files differs from our DFT code's in HSE06 by +0.004 eV (+0.1%), and in DD-RSH-CAM by +0.027 eV (+0.8%).", "DD-RSH-CAM's share of exact exchange comes from the electronic permittivity in r²SCAN, and wasn't made self-consistent. Fitted to the screening in the random-phase approximation on r²SCAN's bands, its inverse range is 1.45 Å⁻¹.", "The search can still miss a lower structure. In 91 settled defects of a random sample, twelve further random starting structures at each charge that they held lowered the least energy at some Fermi level by over 0.1 eV in 11, in r²SCAN's first supercell. The median of those falls was 0.4 eV (17% of the gap), and the largest 1.9 eV. Counting unstable charges too, 27 of 424 states fell by over 0.1 eV. This record's values include no such further random structures.", "To scale any error here, 0.1 eV is 3.2% of this crystal's gap in HSE06. The tests and other runs of ours that the methods' notes cite mostly used earlier builds of the programs."], "on r²SCAN": ["Aligned by the mean electrostatic potential, HSE06's valence-band top lies 0.48 eV below r²SCAN's, and its conduction-band bottom 0.05 eV above r²SCAN's, whose gap is 2.61 eV with the supercell's settings. Unless it is said below, a deep level stays put while those edges move, so its depth changes by that edge's shift.", "With r²SCAN, VASP also relaxed the states that are stable or nearly so in a larger supercell, of 184 atoms whose images lie 13.0 Å apart, and corrected them likewise. That changed their energies by −0.01 eV at +1, +0.01 eV at 0 and −0.01 eV at −1. The results include those changes, while the structures are the first cell's. Any other charge takes the change of the nearest one that was repeated. Counting from the valence-band top, the first cell alone gave (+1/−1) at 1.82 eV.", "The level (+1/−1) takes more than one electron at once (negative U), and there the charge 0 lies 0.58 eV higher.", "H₂ is taken as no richer than at 1000 K and 1 bar, and all else is at 0 K.", "HSE06 often makes so wide a gap too narrow, by a few tenths of an eV or, in the widest, by over 2 eV, so levels may lie further from one edge or both than is given, and one just inside the true gap may be missed. The edges' error also passes into the formation energies of charged states, and of those with a shallow or localised carrier.", "The chemical potentials rest on energies at 0 K in r²SCAN, by our DFT code, of the elements, the host and any competing phases, each relaxed within its symmetry and searched for lower magnetic states in small cells. Those phases were picked from lists of known and predicted crystals by earlier calculations and learned potentials' estimates, so one may have been missed. Unmeasured cells that seem to be only the host with a little of the guest weren't counted."], "on HSE06": ["Our DFT code then relaxed the perfect cell and three of the defect's structures in HSE06, on the same lattice. The perfect cell's atoms hardly moved. The valence-band top and the gap of 3.14 eV are HSE06's by our DFT code for the crystal's own cell, whose atoms were relaxed likewise, but on a k-mesh and with its symmetry kept. That hardly changed the gap.", "At each structure's end our DFT code searched for a lower electronic state, with the net spin free. The atoms were held in that search, so it can miss a state that is lower only once they have moved. For the states that count it found none more than 0.03 eV lower.", "With r²SCAN, VASP also relaxed the states that are stable or nearly so in a larger supercell, of 184 atoms whose images lie 13.0 Å apart, and corrected them likewise. That changed their energies by −0.01 eV at +1, +0.01 eV at 0 and −0.01 eV at −1. HSE06 wasn't run in that cell, and its energies at those charges are given the same changes. Any other charge takes the change of the nearest one that was repeated.", "As the Fermi level rises through the gap, the defect's charge goes from +1 to −1. (+1/−1) lies 1.77 eV above the valence-band top and 1.37 eV below the conduction-band bottom. It takes more than one electron at once (negative U), and there the charge 0 lies 0.67 eV higher.", "Counting from the valence-band top, the study from r²SCAN's energies, in the same gap, has (+1/−1) at 1.82 eV.", "The defect's own relaxation in HSE06 gained 0.00 eV at +1, 0.00 eV at 0 and 0.00 eV at −1.", "From H₂ gas at 1000 K and 1 bar, whatever else that would form, H⁺ costs 1.36 eV with the Fermi level at the valence-band top.", "HSE06 often makes so wide a gap too narrow, by a few tenths of an eV or, in the widest, by over 2 eV, so levels may lie further from one edge or both than is given, and one just inside the true gap may be missed."], "on DD-RSH-CAM": ["Our DFT code then relaxed the perfect cell and three of the defect's structures in DD-RSH-CAM, on the same lattice. The perfect cell's atoms hardly moved. The valence-band top and the gap of 3.34 eV are DD-RSH-CAM's by our DFT code for the crystal's own cell, whose atoms were relaxed likewise, but on a k-mesh and with its symmetry kept. That hardly changed the gap. DD-RSH-CAM's share of exact exchange falls from 100% at short range to 15% at long range, which is the inverse of the crystal's electronic permittivity, and is half way between at 0.3 Å.", "At each structure's end our DFT code searched for a lower electronic state, with the net spin free. The atoms were held in that search, so it can miss a state that is lower only once they have moved. For the states that count it found none more than 0.03 eV lower.", "With r²SCAN, VASP also relaxed the states that are stable or nearly so in a larger supercell, of 184 atoms whose images lie 13.0 Å apart, and corrected them likewise. That changed their energies by −0.01 eV at +1, +0.01 eV at 0 and −0.01 eV at −1. DD-RSH-CAM wasn't run in that cell, and its energies at those charges are given the same changes. Any other charge takes the change of the nearest one that was repeated.", "As the Fermi level rises through the gap, the defect's charge goes from +1 to −1. (+1/−1) lies 1.89 eV above the valence-band top and 1.44 eV below the conduction-band bottom. It takes more than one electron at once (negative U), and there the charge 0 lies 0.67 eV higher.", "Counting from the valence-band top, the study from r²SCAN's energies, in HSE06's gap of 3.1 eV, has (+1/−1) at 1.82 eV. That puts (+1/−1) 1.32 eV below HSE06's conduction-band bottom.", "The defect's own relaxation in DD-RSH-CAM gained 0.00 eV at +1, 0.00 eV at 0 and 0.00 eV at −1.", "From H₂ gas at 1000 K and 1 bar, whatever else that would form, H⁺ costs 1.22 eV with the Fermi level at the valence-band top."]}, "run_times": ["HSE06 single point, with a search for lower states, in our DFT code (96 atoms): 12 s on one H200.", "HSE06 relaxation, with a search for lower states, in our DFT code, 4 runs (96 to 97 atoms): 12 to 24 s each on one H200.", "HSE06 band edges of the host in our DFT code, 2 runs (8 atoms): 7 to 14 s each on 16 vCPUs (AMD EPYC, Intel Xeon).", "HSE06 relaxation of the host's own cell in our DFT code (8 atoms): 11 s on 8 vCPUs (AMD EPYC).", "DD-RSH-CAM single point, with a search for lower states, in our DFT code (96 atoms): 22 s on one H100.", "DD-RSH-CAM relaxation, with a search for lower states, in our DFT code (96 atoms): 14 s on one H100.", "DD-RSH-CAM band edges of the host in our DFT code, 2 runs (8 atoms): 10 to 22 s each on 16 vCPUs (AMD EPYC, Intel Xeon).", "DD-RSH-CAM relaxation of the host's own cell in our DFT code (8 atoms): 19 s on 8 vCPUs (AMD EPYC).", "DD-RSH-CAM relaxation, with a search for lower states, in our DFT code, 3 runs (97 atoms): 21 to 25 s each on one H200.", "HSE06 single point of a reference in our DFT code (2 atoms): 5 s on 8 vCPUs (AMD EPYC).", "DD-RSH-CAM single point of a reference in our DFT code (2 atoms): 11 s on 8 vCPUs (AMD EPYC).", "r²SCAN single point, with a search for lower states, in our DFT code, 3 runs (96 to 97 atoms): 34 to 65 s each on 8 vCPUs (AMD EPYC, Intel Xeon).", "r²SCAN single point of a reference in our DFT code (2 atoms): 4 s on 8 vCPUs (AMD EPYC)."]}